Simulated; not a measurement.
{"formula": "K3PbIn3I8", "space_group": "R-3m", "property": "Bader charges", "method": {"name": "r²SCAN+rVV10, with Bader's analysis of the density", "program": "our DFT code", "known_error": "In our tests on over 100 crystals, our DFT code's and VASP's mean charges of an element differed by 0.01 e in the median, and by about 0.3 e at most, in perchlorates, where our DFT code's match a calculation with all the electrons."}, "notes": ["Sites are numbered by element in the order of the structure's list, and are given only where an element's atoms differ by 0.05 e or more.", "A Bader charge is not an oxidation state: in a salt it's usually smaller, and in an alloy it also counts how the atoms share the space.", "Our own script averages the atoms' charges, and gives any maximum of the density on a bond between two like atoms of a non-metal or metalloid to those atoms.", "The values leave out spin–orbit coupling.", "The remaining notes are on the crystal's structure and ground state.", "Without spin–orbit coupling, the gap in r²SCAN+rVV10 of a halide of Tl or Pb is typically about 10% too narrow.", "With spin–orbit coupling a gap in r²SCAN+rVV10 is usually too narrow, so it needn't be nearer the real one than the gap without."], "structure": {"cell": {"a": 9.736, "c": 24.412}, "sites": [["K", "9d", 0.5, 0, 0.5], ["Pb", "3a", 0, 0, 0], ["In", "9e", 0.5, 0, 0], ["I", "6c", 0, 0, 0.25], ["I", "18h", 0.1569, 0.8431, 0.0781]], "relaxed_in": "r²SCAN+rVV10", "starting_structure": "a calculated one from the Alexandria database"}, "values": {"mean_charges_e": {"K": 0.82, "Pb": 1.02, "In": 0.65, "I": -0.68}, "charges_of_unlike_sites_e": {"I1": -0.73, "I2": -0.66}, "mean_basin_volumes_Å3": {"K": 22.8, "Pb": 27.3, "In": 32.9, "I": 55.3}}, "ground_state": {"method": "r²SCAN+rVV10", "program": "our DFT code", "energy_above_hull_meV_per_atom": 45, "magnetic_order": "none"}, "notes_on_the_results": {"notes": ["The basins leave out 5% of the cell, where the density is under 0.001 electrons per bohr³."]}, "run_times": {"this_property": ["Our DFT code, r²SCAN+rVV10 single point with Bader charges (15 atoms, 4×4×4 k-mesh): 42 s on 4 vCPUs (Intel Xeon)."]}}